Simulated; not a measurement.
{"material": "amorphous SiO₂/largely crystalline HfO₂ with an oxide layer of 75% Th and 25% Ba", "family": "dipole layers between amorphous silica and largely crystalline hafnia", "design": {"dopant": "Th", "codopant": "Ba", "share": 25}, "added_cations_1e14_per_cm2": {"Ba": 1.81, "Th": 5.44}, "method": "Learned potentials made this structure. NEP89 quenched the two films, and PET-MAD relaxed them, and then, with every mass set to 25 u, melted the middle of the stack at 5000 K, held it at 3200 K for 4.5 ps, cooled it to 1400 K in 9 ps and then to 100 K, and relaxed it. r²SCAN at 500 eV (PAW, Γ point, dipole correction) then relaxed it for up to 12 steps, towards 0.12 eV/Å. Atoms tagged 0 stayed where the potentials put them, and those tagged 2 moved as one body. The undoped stacks' and crystalline oxides' values were calculated beforehand in the DFT code, with the same PAW files. A threshold shift is the vacuum step of a blank, which is the same stack with a layer of HfO₂, less this stack's.", "check_against_measurements": "This method missed its check: for six elements, differences between mean shifts were 0.32 V off, where 0.25 was allowed and predicting no change gives 0.44. That supports a large change's direction, and not its size. The other quantities are unchecked. No measured shift was compared for Ba. No measured shift was compared for Th.", "limits": "There is no silicon channel, gate metal or fixed charge, and the layer was put at the interface by hand. The potentials have no explicit long-range electrostatics. PET-MAD's energies favour large dipoles more than r²SCAN's do, so it probably exaggerates differences between layers. The slab's free faces can set its gap. The melt's height is fixed by an assumed volume for each oxide, which the added thickness mostly repeats.", "note": "This is one small glass. Its step scatters from glass to glass by 0.6 to 1.2 V, depending on the layer, so only the mean of many is a prediction. A state's shares are as the DFT code divides it among the atoms, and another division would give other shares.", "zero_of_the_shifts": "The blank only adds HfO₂ to HfO₂, which should shift nothing, yet its vacuum step lies 0.26 ± 0.05 V from that of the stack with no layer, for an unknown cause. So the zero of these shifts is unsure by about that much, and those from the blank were mostly more negative than the measured ones.", "threshold_shift_of_all_cells_V": {"mean": -0.793, "standard_error": 0.072, "cells": 128, "mean_from_the_stack_with_no_layer": -0.529}, "r2SCAN": {"vacuum_step_hafnia_less_silica_eV": 1.588, "slab_gap_eV": 2.69, "highest_filled_state_shares": {"O": 0.96, "Si": 0.0, "Hf": 0.04, "Ba": 0.0, "Th": 0.0}, "lowest_empty_state_shares": {"O": 0.71, "Si": 0.27, "Hf": 0.0, "Ba": 0.02, "Th": 0.0}, "threshold_shift_V": -3.081, "largest_force_left_eV_per_angstrom": 0.103, "dopants": {"Ba": {"effective_coordination_number": 5.47, "oxygen_bond_angstrom": 2.699, "share_of_its_oxygens_on_Si": 0.31, "share_of_its_oxygens_on_Hf": 0.69}, "Th": {"effective_coordination_number": 5.93, "oxygen_bond_angstrom": 2.365, "share_of_its_oxygens_on_Si": 0.4, "share_of_its_oxygens_on_Hf": 0.63}}, "Si_O_Si_bridges": 41, "oxygens_on_one_Si": 13, "O_O_bonds": 0}, "HSE06_on_that_structure": {"vacuum_step_hafnia_less_silica_eV": 1.592, "slab_gap_eV": 3.558}, "structure_from_the_learned_potentials": {"cell_angstrom": [10.5, 10.5, 30.0], "elements": "O Si Si O O Si Si O O Si O O Si O O O O O Si O O O O O O O O O Si O O Si O O O Si Si O O O Si O O O Si O O Si O O Si Si Si O Si O O O O Si O O Si Si Si O Si Si O O O O Hf Hf O Hf Hf O O O Hf Hf O O O O O O O O O O Hf O O O Hf Hf Hf O O O O O O Hf O Hf O O O O O O O O O Hf Hf Hf O O O Hf O O O Hf O O Hf Hf Hf O O Hf O O Hf O O Hf O Hf O Ba O Th O Ba Th Th Th O O O Th O O O O O O Th O O", "tags": "1000101111101001001100001010101011101111000010000101110001101010001001101211121122121222121222211212211122211212112222212111111212112122221111221111111111111111111111", "positions_angstrom": [[9.934, 10.477, 10.127], [2.773, 7.508, 6.169], [5.548, 6.995, 6.973], [3.584, 1.217, 7.914], [4.842, 9.494, 12.491], [3.217, 6.475, 8.679], [0.122, 4.971, 10.622], [3.372, 1.918, 13.547], [4.869, 9.69, 9.052], [3.587, 8.758, 13.201], [9.397, 4.046, 11.208], [2.497, 7.604, 7.768], [2.372, 0.936, 14.315], [8.548, 8.969, 6.011], [0.393, 4.509, 6.747], [7.824, 9.51, 11.895], [6.854, 7.806, 7.485], [10.115, 5.268, 9.11], [4.828, 0.698, 8.779], [2.514, 8.082, 12.162], [9.142, 8.653, 8.581], [6.147, 5.694, 6.211], [2.276, 0.732, 5.781], [8.913, 0.657, 7.548], [1.548, 4.201, 10.676], [10.33, 0.14, 5.403], [8.88, 0.116, 13.881], [8.212, 4.478, 7.454], [8.523, 0.098, 10.983], [4.796, 1.503, 5.631], [7.009, 8.071, 14.227], [2.027, 4.667, 6.701], [3.107, 6.385, 10.283], [6.764, 3.825, 10.659], [5.333, 1.852, 9.778], [0.05, 9.358, 9.001], [5.492, 3.478, 9.661], [2.765, 9.835, 14.116], [4.28, 7.661, 14.208], [0.406, 6.328, 11.45], [6.69, 4.342, 6.912], [7.545, 0.778, 5.287], [4.416, 7.71, 6.016], [2.776, 3.269, 6.291], [9.996, 0.964, 14.688], [5.593, 3.934, 8.054], [2.401, 5.958, 5.733], [9.656, 5.201, 7.563], [9.346, 6.672, 6.952], [8.314, 1.65, 11.583], [8.824, 0.057, 6.016], [2.997, 4.878, 11.036], [5.772, 7.146, 14.782], [0.928, 8.45, 10.03], [1.202, 10.078, 6.109], [2.55, 5.073, 8.189], [4.798, 6.534, 8.333], [0.004, 8.482, 12.702], [4.152, 4.056, 10.246], [6.364, 1.635, 6.044], [8.322, 2.523, 9.185], [6.475, 1.238, 7.627], [8.225, 3.045, 10.738], [3.366, 1.736, 6.398], [7.773, 1.135, 8.61], [0.888, 9.844, 7.699], [0.982, 7.879, 11.593], [8.456, 7.984, 7.277], [6.737, 3.186, 5.799], [3.361, 4.914, 12.565], [7.413, 0.064, 9.71], [1.851, 8.677, 5.515], [4.541, 3.983, 20.533], [4.551, 2.324, 24.287], [6.229, 10.29, 20.982], [7.948, 5.947, 20.436], [1.087, 9.17, 20.419], [2.8, 1.176, 24.711], [1.177, 3.976, 16.568], [10.36, 10.287, 15.819], [2.798, 10.241, 23.184], [6.304, 10.24, 23.182], [2.896, 4.941, 21.094], [4.551, 3.577, 22.705], [2.485, 1.043, 15.925], [6.303, 8.867, 24.652], [9.801, 8.866, 24.663], [8.062, 8.829, 22.7], [6.946, 4.16, 16.763], [2.799, 6.428, 24.712], [7.964, 9.866, 18.752], [4.551, 0.852, 22.896], [9.798, 4.986, 23.188], [8.05, 6.105, 22.892], [6.302, 1.175, 24.71], [2.766, 10.156, 20.974], [7.885, 9.15, 20.606], [4.55, 7.574, 24.284], [1.14, 5.51, 20.234], [1.043, 8.828, 22.7], [8.053, 3.579, 22.703], [9.797, 10.144, 21.048], [3.49, 5.198, 15.734], [4.09, 2.19, 19.845], [1.05, 0.856, 22.895], [2.798, 4.988, 23.19], [4.55, 6.102, 22.897], [9.633, 7.392, 18.127], [6.385, 4.742, 21.014], [6.302, 3.616, 24.658], [8.434, 5.671, 18.546], [8.053, 0.855, 22.892], [0.213, 9.178, 18.451], [2.834, 0.166, 18.432], [1.05, 3.577, 22.708], [2.797, 8.868, 24.652], [6.301, 6.427, 24.711], [8.053, 2.322, 24.285], [6.301, 4.989, 23.187], [6.433, 9.307, 17.312], [4.552, 8.827, 22.7], [8.487, 8.378, 16.77], [0.266, 1.538, 18.184], [6.484, 2.107, 16.783], [5.194, 9.761, 15.761], [2.988, 7.144, 17.421], [9.797, 5.04, 21.035], [8.052, 7.574, 24.283], [0.658, 6.059, 18.268], [9.796, 3.614, 24.662], [9.352, 0.304, 17.549], [4.499, 0.122, 19.744], [1.047, 7.575, 24.284], [1.747, 7.403, 20.314], [9.798, 6.423, 24.712], [9.801, 10.236, 23.185], [9.801, 1.171, 24.713], [1.048, 6.103, 22.896], [5.179, 5.204, 16.982], [5.794, 7.189, 16.445], [4.602, 4.894, 18.785], [1.702, 6.028, 16.43], [2.801, 3.617, 24.663], [1.05, 2.322, 24.29], [4.871, 8.997, 18.523], [6.018, 8.163, 10.663], [7.533, 0.296, 16.245], [3.05, 9.185, 16.748], [9.481, 2.292, 15.429], [9.874, 2.338, 20.653], [6.585, 10.463, 13.967], [2.375, 2.396, 17.855], [9.656, 8.199, 14.742], [6.179, 2.063, 14.664], [8.28, 2.162, 17.946], [1.27, 7.818, 15.521], [4.468, 3.74, 14.196], [0.845, 1.192, 13.811], [9.887, 6.128, 16.012], [5.862, 5.562, 14.436], [9.361, 7.59, 20.138], [4.614, 3.118, 16.6], [5.682, 0.815, 18.094], [9.424, 3.991, 16.967], [1.278, 3.688, 19.384], [6.82, 7.525, 20.345]]}, "structure_after_r2SCAN": {"cell_angstrom": [10.5, 10.5, 30.0], "elements": "O Si Si O O Si Si O O Si O O Si O O O O O Si O O O O O O O O O Si O O Si O O O Si Si O O O Si O O O Si O O Si O O Si Si Si O Si O O O O Si O O Si Si Si O Si Si O O O O Hf Hf O Hf Hf O O O Hf Hf O O O O O O O O O O Hf O O O Hf Hf Hf O O O O O O Hf O Hf O O O O O O O O O Hf Hf Hf O O O Hf O O O Hf O O Hf Hf Hf O O Hf O O Hf O O Hf O Hf O Ba O Th O Ba Th Th Th O O O Th O O O O O O Th O O", "tags": "1000101111101001001100001010101011101111000010000101110001101010001001101211121122121222121222211212211122211212112222212111111212112122221111221111111111111111111111", "positions_angstrom": [[9.916, 10.486, 10.103], [2.773, 7.508, 6.169], [5.548, 6.995, 6.973], [3.584, 1.217, 7.914], [4.676, 9.728, 12.477], [3.217, 6.475, 8.679], [0.122, 4.998, 10.632], [3.158, 2.15, 13.426], [4.849, 9.686, 9.085], [3.422, 8.993, 13.197], [9.387, 4.074, 11.196], [2.497, 7.604, 7.768], [2.168, 1.192, 14.238], [8.548, 8.969, 6.011], [0.393, 4.509, 6.747], [7.799, 9.522, 11.897], [6.854, 7.806, 7.485], [10.115, 5.268, 9.11], [4.787, 0.694, 8.835], [2.429, 8.209, 12.153], [9.142, 8.653, 8.581], [6.147, 5.694, 6.211], [2.276, 0.732, 5.781], [8.913, 0.657, 7.548], [1.551, 4.235, 10.672], [10.33, 0.14, 5.403], [8.681, 0.35, 13.88], [8.212, 4.478, 7.454], [8.509, 0.096, 10.992], [4.796, 1.503, 5.631], [6.795, 8.298, 14.211], [2.027, 4.667, 6.701], [3.073, 6.437, 10.27], [6.774, 3.834, 10.619], [5.277, 1.877, 9.799], [0.05, 9.358, 9.001], [5.474, 3.499, 9.67], [2.553, 10.083, 14.044], [4.1, 7.914, 14.225], [0.387, 6.363, 11.438], [6.69, 4.342, 6.912], [7.545, 0.778, 5.287], [4.416, 7.71, 6.016], [2.776, 3.269, 6.291], [9.788, 1.237, 14.676], [5.593, 3.934, 8.054], [2.401, 5.958, 5.733], [9.656, 5.201, 7.563], [9.346, 6.672, 6.952], [8.308, 1.669, 11.546], [8.824, 0.057, 6.016], [2.979, 4.949, 11.045], [5.578, 7.373, 14.804], [0.916, 8.444, 10.008], [1.202, 10.078, 6.109], [2.55, 5.073, 8.189], [4.798, 6.534, 8.333], [-0.126, 8.546, 12.643], [4.174, 4.15, 10.266], [6.364, 1.635, 6.044], [8.334, 2.529, 9.157], [6.475, 1.238, 7.627], [8.236, 3.057, 10.711], [3.366, 1.736, 6.398], [7.773, 1.135, 8.61], [0.888, 9.844, 7.699], [0.906, 7.939, 11.604], [8.456, 7.984, 7.277], [6.737, 3.186, 5.799], [3.309, 5.082, 12.563], [7.396, 0.082, 9.711], [1.851, 8.677, 5.515], [4.303, 4.295, 20.554], [4.302, 2.668, 24.278], [5.986, 10.62, 20.967], [7.709, 6.273, 20.44], [0.84, 9.476, 20.447], [2.55, 1.52, 24.703], [0.966, 4.274, 16.548], [10.18, 10.577, 15.809], [2.548, 10.586, 23.175], [6.054, 10.584, 23.174], [2.653, 5.257, 21.081], [4.301, 3.921, 22.697], [2.317, 1.37, 15.839], [6.053, 9.211, 24.644], [9.552, 9.21, 24.655], [7.812, 9.173, 22.692], [6.762, 4.433, 16.788], [2.549, 6.772, 24.704], [7.761, 10.164, 18.741], [4.301, 1.197, 22.888], [9.549, 5.33, 23.18], [7.801, 6.449, 22.884], [6.052, 1.519, 24.702], [2.515, 10.488, 20.953], [7.643, 9.487, 20.61], [4.301, 7.919, 24.275], [0.908, 5.826, 20.236], [0.793, 9.173, 22.692], [7.804, 3.923, 22.695], [9.548, 10.487, 21.032], [3.293, 5.459, 15.768], [3.883, 2.501, 19.847], [0.8, 1.2, 22.886], [2.548, 5.332, 23.182], [4.3, 6.446, 22.889], [9.411, 7.705, 18.169], [6.136, 5.087, 21.0], [6.053, 3.961, 24.65], [8.213, 5.984, 18.548], [7.803, 1.2, 22.883], [0.004, 9.485, 18.443], [2.628, 0.509, 18.384], [0.8, 3.922, 22.699], [2.547, 9.212, 24.643], [6.051, 6.771, 24.702], [7.803, 2.667, 24.277], [6.051, 5.333, 23.179], [6.225, 9.607, 17.358], [4.302, 9.171, 22.692], [8.298, 8.667, 16.763], [0.082, 1.836, 18.152], [6.315, 2.372, 16.81], [5.008, 10.023, 15.753], [2.776, 7.436, 17.424], [9.561, 5.373, 21.024], [7.803, 7.919, 24.275], [0.424, 6.366, 18.253], [9.547, 3.959, 24.653], [9.179, 0.58, 17.55], [4.26, 0.436, 19.753], [0.798, 7.92, 24.276], [1.508, 7.724, 20.29], [9.548, 6.767, 24.704], [9.551, 10.581, 23.177], [9.551, 1.516, 24.704], [0.799, 6.447, 22.888], [4.988, 5.472, 17.02], [5.603, 7.443, 16.46], [4.345, 5.183, 18.788], [1.503, 6.325, 16.437], [2.551, 3.962, 24.654], [0.8, 2.666, 24.281], [4.624, 9.311, 18.504], [5.91, 8.2, 10.9], [7.337, 0.57, 16.237], [2.825, 9.486, 16.757], [9.264, 2.581, 15.378], [9.669, 2.662, 20.648], [6.393, 10.7, 14.038], [2.169, 2.708, 17.845], [9.487, 8.436, 14.762], [5.949, 2.317, 14.67], [8.096, 2.441, 17.938], [1.103, 8.111, 15.515], [4.251, 3.918, 14.311], [0.625, 1.435, 13.76], [9.689, 6.414, 15.97], [5.671, 5.793, 14.454], [9.133, 7.923, 20.158], [4.442, 3.388, 16.632], [5.493, 1.098, 18.098], [9.218, 4.294, 16.984], [1.014, 4.013, 19.355], [6.599, 7.859, 20.28]]}, "run_times": ["melt and quench of 2 cells with the learned potential PET-MAD, 64 runs (166 atoms): 2,287 to 4,981 s each on 4 vCPUs (AMD EPYC, Intel Xeon).", "r²SCAN relaxation, 128 runs (166 atoms): 161 to 1,592 s each on 16 vCPUs (AMD EPYC, Intel Xeon).", "HSE06 single point, 4 runs (166 atoms): 442 to 631 s each on 16 vCPUs (AMD EPYC)."]}